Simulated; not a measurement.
{"formula": "C19H13BrO3S", "space_group": "P-1", "property": "refractive index and optical absorption", "method": {"name": "r²SCAN+rVV10 by independent particles, moved to HSE06's gap, without excitons, local fields, phonons or spin–orbit coupling", "program": "dft", "known_error": "In our tests on three crystals of molecules or rare-gas atoms the refractive index was 6 to 9% too high, partly because their relaxed cells are denser than the measured ones."}, "notes": ["Local fields, which are strong in a molecule or a molecular ion, would lower the index most along its bonds, and can halve the birefringence, though they hardly changed a carbonate's.", "The onsets rest on HSE06's gap, which is too narrow in such crystals, and leave out excitons, which lower a real edge and so take back much of that error, or reverse it. In our two tests, that gap lay 0.3 and 0.4 eV above the measured edge of absorption.", "Coordinates of k are in the reciprocal axes of the conventional cell.", "The remaining notes are on the crystal's structure and ground state.", "In a crystal of molecules, the gap in r²SCAN+rVV10 was typically 35 to 45% narrower than by G₀W₀ in our tests."], "structure": {"cell": {"a": 7.837, "b": 7.852, "c": 12.946, "alpha": 107.21, "beta": 93.37, "gamma": 92.21}, "sites": [["C", "2i", 0.0043, 0.2269, 0.0968], ["C", "2i", 0.0361, 0.5503, 0.1474], ["C", "2i", 0.1038, 0.3859, 0.1386], ["C", "2i", 0.1342, 0.4453, 0.8879], ["C", "2i", 0.1366, 0.7962, 0.6019], ["C", "2i", 0.1515, 0.7976, 0.4949], ["C", "2i", 0.1659, 0.7671, 0.9373], ["C", "2i", 0.182, 0.6546, 0.6364], ["C", "2i", 0.2116, 0.6514, 0.4215], ["C", "2i", 0.2345, 0.6034, 0.9308], ["C", "2i", 0.2444, 0.5034, 0.5623], ["C", "2i", 0.258, 0.5001, 0.4516], ["C", "2i", 0.2943, 0.3592, 0.5999], ["C", "2i", 0.3205, 0.343, 0.3807], ["C", "2i", 0.3538, 0.2744, 0.267], ["C", "2i", 0.3572, 0.2105, 0.5317], ["C", "2i", 0.3667, 0.2081, 0.4242], ["C", "2i", 0.4174, 0.1081, 0.2518], ["C", "2i", 0.4837, 0.97, 0.1617], ["H", "2i", 0.0599, 0.1005, 0.0912], ["H", "2i", 0.1181, 0.6714, 0.1777], ["H", "2i", 0.1173, 0.9125, 0.4701], ["H", "2i", 0.1887, 0.319, 0.8842], ["H", "2i", 0.1715, 0.6556, 0.7196], ["H", "2i", 0.2277, 0.6557, 0.34], ["H", "2i", 0.2451, 0.8901, 0.9685], ["H", "2i", 0.2843, 0.3701, 0.6846], ["H", "2i", 0.3665, 0.5997, 0.9591], ["H", "2i", 0.3988, 0.1006, 0.5595], ["H", "2i", 0.3774, 0.0317, 0.8239], ["H", "2i", 0.4574, 0.9956, 0.085], ["H", "2i", 0.43, 0.8381, 0.159], ["O", "2i", 0.3826, 0.2518, 0.0654], ["O", "2i", 0.4027, 0.554, 0.1998], ["O", "2i", 0.4251, 0.068, 0.3469], ["S", "2i", 0.3267, 0.3737, 0.1635], ["Br", "2i", 0.0531, 1.0011, 0.702]], "relaxed_in": "r²SCAN+rVV10", "starting_structure": "a measured one from the Crystallography Open Database"}, "values": {"refractive_index_at_long_wavelengths": 1.89, "electronic_permittivity": 3.55, "refractive_index_at_589_nm": 1.96, "refractive_index_at_589_nm_by_polarisation": {"at 27° from a": 1.72, "at 9° from c": 1.92, "at 34° from b": 2.22}, "birefringence_at_long_wavelengths": 0.417, "birefringence_at_589_nm": 0.498, "abbe_number": 15, "onset_of_direct_absorption_at_1_per_μm_eV": 3.59, "onset_above_band_gap_eV": 0.05, "onset_of_direct_absorption_at_10_per_μm_eV": 3.74, "direct_absorption_at_589_nm_per_μm": 0, "efficiency_of_an_ideal_solar_cell_0.5_μm_thick_by_direct_absorption_percent": 0.9}, "ground_state": {"method": "r²SCAN+rVV10", "program": "dft", "energy_above_hull_meV_per_atom": 237, "magnetic_order": "none"}, "notes_on_the_results": {"notes": ["Every transition is moved up by 0.65 eV, which makes the least direct gap 3.59 eV, as in HSE06. The band gap in HSE06 is 3.54 eV, and without phonons nothing is absorbed between the two.", "The transition across r²SCAN+rVV10's least direct gap, at a point near k = (0.16, 0, −0.1), is weak: its Kane energy 2|p|²/m is 0.43 eV, as a mean over polarisations. The first transition at that point whose mean Kane energy is 1 eV or more lies 0.93 eV higher.", "Some polarisation reaches 1 per μm at 3.59 eV, and at 3.85 eV all of them do, a spread of 0.26 eV. The first polarisation lies at 51° from c and the last at 46° from b, 87° apart.", "Up to 11 eV, the mean ε₂, smoothed by 0.1 eV, has 6 peaks, of which the lowest in energy and the most prominent are 2.1 at 3.9 eV, 5.2 at 4.6 eV, 4.2 at 5.3 eV and 1.8 at 7.2 eV."]}, "run_times": {"this_property": ["HSE06 single point with band energies (74 atoms, 12 k-points, bands at 7 k-points): 67 s on 32 vCPUs (Intel Xeon).", "r²SCAN+rVV10 single point with independent-particle optics (74 atoms, 24 k-points, 301 bands, k·p interpolation between the k-points): 54 s on 16 vCPUs (Intel Xeon).", "r²SCAN+rVV10 single point with independent-particle optics (74 atoms, 24 k-points, 1 k-point for the optics, 104 empty bands): 48 s on 16 vCPUs (Intel Xeon).", "Together these used 63 vCPU-minutes."]}}